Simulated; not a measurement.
{"formula": "SrRh3P3", "space_group": "C2/m", "property": "orbital make-up of the electronic states", "method": {"name": "r²SCAN, with Löwdin's projections of the states", "program": "our DFT code", "known_error": "In our tests on 61 crystals, our DFT code and VASP agreed within 0.05 eV on a centre and 1 point on a share nine times in ten, but another choice of orbitals often changes a share by 10 to 60% of itself, and typically moves a centre by 0.1 eV, or by 0.3 for an early metal's d and 0.7 for a metal's p."}, "notes": ["Our DFT code projects the states on free atoms' orbitals, made orthogonal by Löwdin's method, and our own script averages over energy, so counts and shares are approximate.", "A shell's centre is the mean energy of the middle 80% of its filled states, over all its element's atoms, and its marks are the means around their 10% and 90% points. Its count includes its share of the bonds, so a formally empty shell has one too.", "Energies are from the Fermi level, and states are counted down to −12 eV, or −17 for P 3p. A shell may have gaps between its marks, so its centre is a mean and needn't be a level. Weight in a distant band can pull a mark far out, and the centre too.", "Densities of states are of both spins, and are converged to about 5%, except beside narrow peaks and in dips. Those at the Fermi level are averaged over about 0.1 eV, so beside a steep edge they take in its tail.", "The rest of the states lies in shells that aren't named, such as most elements' outer s, or in no orbital, as between the atoms. Most metals' empty p shells aren't projected on, so their neighbours' counts and shares take in part of that weight.", "The empty d shell of Sr is projected on for the shares, and not for the counts.", "The d shell of Sr is wide enough to take in part of the neighbours' states, so its weight at the Fermi level can be too high."], "values": {"filled_shells": {"Rh 4d": {"electrons_per_atom": 8.3, "centre_eV": -3.6, "lower_mark_eV": -6.1, "upper_mark_eV": -1.4}, "P 3p": {"electrons_per_atom": 3.6, "centre_eV": -4.38, "lower_mark_eV": -6.3, "upper_mark_eV": -1.0}}, "states_at_the_fermi_level_per_eV_per_atom": 0.37, "mean_states_per_eV_per_atom_in_ranges_from_the_fermi_level": {"−1.5 to 0 eV": 0.47, "−0.3 to 0 eV": 0.41, "0 to 0.3 eV": 0.39, "0 to 1.5 eV": 0.49}, "shares_at_the_fermi_level_percent": {"Rh 4d": 44, "P 3p": 32, "Sr 4d": 13, "the rest": 11}, "states_at_the_fermi_level_per_eV_per_atom_of_its_element": {"Sr 4d": 0.32, "Rh 4d": 0.38, "P 3p": 0.28}}, "structure": {"cell": {"a": 12.86, "b": 3.913, "c": 11.249, "beta": 114.39}, "sites": [["Sr", "4i", 0.1343, 0, 0.2002], ["Rh", "4i", 0.1875, 0, 0.9143], ["Rh", "4i", 0.1939, 0, 0.5379], ["Rh", "4i", 0.4395, 0, 0.2584], ["P", "4i", 0.1243, 0, 0.6888], ["P", "4i", 0.385, 0, 0.576], ["P", "4i", 0.3848, 0, 0.0337]], "relaxed_in": "r²SCAN", "starting_structure": "a calculated one from the Alexandria database"}, "ground_state": {"method": "r²SCAN", "program": "our DFT code", "energy_above_hull_meV_per_atom": 72, "magnetic_order": "none"}, "notes_on_the_results": {"notes": ["Within 1.5 eV of the Fermi level the density of states, per eV and atom and averaged over about 0.1 eV, is highest (0.63) at +1.00 eV. Within 1.5 eV of the Fermi level it is lowest (0.35) at +0.10 eV."]}, "run_times": {"this_property": ["Our DFT code, r²SCAN single point with density of states, 2 runs (14 atoms, 10×10×10 k-mesh, 18×18×18 k-mesh for the density of states): 17 to 42 min each on 16 vCPUs (Intel Xeon).", "Of these, the runs added for the analysis of the shells (methods run: r²SCAN) used 11 vCPU-hours.", "Of these, the runs added for the analysis of the Fermi level (methods run: r²SCAN) used 4.6 vCPU-hours.", "A calculation may also rest on runs that weren't added for it."]}}